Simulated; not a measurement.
{"material": "amorphous SiO₂/largely crystalline HfO₂ with an oxide layer of 50% B and 50% Lu", "family": "dipole layers between amorphous silica and largely crystalline hafnia", "design": {"dopant": "B", "codopant": "Lu", "share": 50}, "added_cations_1e14_per_cm2": {"B": 3.63, "Lu": 3.63}, "method": "Learned potentials made this structure. NEP89 quenched the two films, and PET-MAD relaxed them, and then, with every mass set to 25 u, melted the middle of the stack at 5000 K, held it at 3200 K for 4.5 ps, cooled it to 1400 K in 9 ps and then to 100 K, and relaxed it. r²SCAN at 500 eV (PAW, Γ point, dipole correction) then relaxed it for up to 12 steps, towards 0.12 eV/Å. Atoms tagged 0 stayed where the potentials put them, and those tagged 2 moved as one body. The undoped stacks' and crystalline oxides' values were calculated beforehand in the DFT code, with the same PAW files. A threshold shift is the vacuum step of a blank, which is the same stack with a layer of HfO₂, less this stack's.", "check_against_measurements": "This method missed its check: for six elements, differences between mean shifts were 0.32 V off, where 0.25 was allowed and predicting no change gives 0.44. That supports a large change's direction, and not its size. The other quantities are unchecked. No measured shift was compared for B. No measured shift was compared for Lu.", "limits": "There is no silicon channel, gate metal or fixed charge, and the layer was put at the interface by hand. The potentials have no explicit long-range electrostatics. PET-MAD's energies favour large dipoles more than r²SCAN's do, so it probably exaggerates differences between layers. The slab's free faces can set its gap. The melt's height is fixed by an assumed volume for each oxide, which the added thickness mostly repeats.", "note": "This is one small glass. Its step scatters from glass to glass by 0.6 to 1.2 V, depending on the layer, so only the mean of many is a prediction. A state's shares are as the DFT code divides it among the atoms, and another division would give other shares.", "zero_of_the_shifts": "The blank only adds HfO₂ to HfO₂, which should shift nothing, yet its vacuum step lies 0.26 ± 0.05 V from that of the stack with no layer, for an unknown cause. So the zero of these shifts is unsure by about that much, and those from the blank were mostly more negative than the measured ones. This layer's mean shift is negative from the blank and positive from the stack with no layer, so the calculation doesn't show which way it moves a threshold.", "threshold_shift_of_all_cells_V": {"mean": -0.141, "standard_error": 0.079, "cells": 125, "mean_from_the_stack_with_no_layer": 0.133}, "r2SCAN": {"vacuum_step_hafnia_less_silica_eV": -1.789, "slab_gap_eV": 3.295, "highest_filled_state_shares": {"O": 0.91, "Si": 0.02, "Hf": 0.0, "B": 0.0, "Lu": 0.06}, "lowest_empty_state_shares": {"O": 0.4, "Si": 0.0, "Hf": 0.59, "B": 0.0, "Lu": 0.0}, "threshold_shift_V": 0.23, "largest_force_left_eV_per_angstrom": 0.084, "dopants": {"B": {"effective_coordination_number": 2.91, "oxygen_bond_angstrom": 1.366, "share_of_its_oxygens_on_Si": 0.36, "share_of_its_oxygens_on_Hf": 0.36}, "Lu": {"effective_coordination_number": 4.82, "oxygen_bond_angstrom": 2.194, "share_of_its_oxygens_on_Si": 0.41, "share_of_its_oxygens_on_Hf": 0.47}}, "Si_O_Si_bridges": 41, "oxygens_on_one_Si": 14, "O_O_bonds": 0}, "structure_from_the_learned_potentials": {"cell_angstrom": [10.5, 10.5, 29.0], "elements": "O O Si O O O O Si Si O O Si O O O Si O O Si Si Si O O Si O O O Si O O Si Si O O O O O Si Si O O O Si Si O O Si O O Si O O O O O O O O O Si O Si Si O O O O Si Si O O Si O Hf O Hf O Hf Hf O O Hf Hf O O O O Hf O O O O O O O Hf O Hf O Hf O Hf O O Hf O O Hf O O O Hf O Hf O O O O O Hf O O O Hf O O O O Hf Hf O Hf Hf Hf O O O Hf O O O O O Hf O O B O O B O Lu Lu B Lu Lu O O O O O O B O", "tags": "01110100010100111001001000001100110001001010111011101010000110101111011111221112112122221122211211111212211122222222111112111212122112122221122211111111111111111111", "positions_angstrom": [[2.293, 9.936, 7.269], [7.786, 0.497, 10.174], [5.215, 9.387, 14.757], [2.874, 5.577, 10.747], [10.026, 10.475, 7.475], [3.163, 8.237, 17.38], [7.614, 9.796, 6.166], [3.198, 8.731, 6.675], [0.568, 2.601, 8.742], [4.386, 1.781, 12.752], [9.346, 1.275, 5.378], [4.237, 0.334, 12.07], [1.461, 1.271, 8.75], [9.196, 4.045, 5.509], [5.494, 4.12, 12.119], [7.13, 6.666, 9.563], [5.31, 10.49, 15.972], [6.15, 9.936, 8.321], [1.002, 10.329, 8.169], [6.989, 4.365, 11.645], [3.392, 6.002, 7.551], [3.493, 7.612, 7.828], [7.578, 5.328, 12.836], [0.441, 7.893, 5.875], [5.853, 1.203, 6.36], [0.282, 7.858, 7.516], [1.754, 5.787, 7.618], [6.083, 5.442, 6.817], [8.615, 7.328, 9.315], [5.209, 0.259, 10.742], [0.398, 6.431, 8.327], [9.341, 2.633, 6.298], [7.194, 5.2, 10.298], [3.51, 3.156, 10.819], [2.081, 8.043, 5.603], [0.166, 2.857, 7.2], [4.703, 9.292, 6.193], [2.951, 4.263, 9.804], [6.062, 10.117, 6.705], [10.09, 9.16, 5.294], [9.095, 10.141, 13.966], [6.029, 2.026, 8.82], [2.978, 7.585, 15.894], [9.2, 10.286, 6.069], [0.942, 9.524, 9.577], [1.456, 3.797, 9.354], [1.614, 9.491, 11.067], [9.614, 5.577, 7.731], [9.321, 1.088, 12.135], [4.126, 3.322, 12.348], [9.773, 2.332, 9.75], [6.267, 6.156, 8.26], [10.19, 1.141, 19.385], [4.55, 5.86, 6.35], [2.697, 0.102, 11.546], [10.116, 6.56, 5.363], [7.469, 5.895, 6.044], [5.995, 3.833, 6.821], [8.076, 2.392, 7.278], [6.226, 0.549, 9.531], [4.661, 9.848, 13.282], [9.087, 5.544, 6.154], [8.685, 1.802, 10.829], [3.85, 4.76, 8.521], [2.491, 8.113, 11.155], [1.07, 6.355, 12.501], [6.602, 7.828, 10.573], [1.788, 6.692, 11.043], [6.465, 2.39, 7.303], [7.657, 2.91, 11.349], [0.644, 6.625, 9.897], [8.194, 9.368, 15.142], [5.377, 2.744, 17.882], [8.373, 2.033, 19.904], [4.672, 0.479, 21.697], [8.164, 1.741, 23.276], [2.828, 9.272, 20.061], [2.484, 5.352, 18.164], [1.808, 4.318, 14.832], [6.41, 2.892, 23.705], [0.739, 4.084, 13.166], [6.412, 0.874, 17.495], [9.91, 4.327, 22.174], [2.325, 0.766, 16.669], [4.671, 5.729, 21.691], [9.917, 0.451, 23.65], [1.161, 0.485, 21.692], [4.666, 6.989, 23.273], [8.203, 5.763, 18.676], [8.057, 10.36, 16.426], [9.92, 8.142, 23.703], [8.167, 8.457, 21.89], [4.669, 8.456, 21.884], [6.369, 7.866, 19.888], [8.82, 2.021, 14.313], [4.665, 1.741, 23.276], [4.924, 0.329, 18.684], [6.73, 4.42, 17.946], [9.923, 8.615, 20.208], [4.563, 2.251, 19.708], [1.345, 3.719, 17.999], [1.162, 1.742, 23.275], [1.685, 8.002, 15.044], [1.161, 3.209, 21.883], [1.163, 6.992, 23.27], [2.701, 1.374, 19.386], [9.84, 3.575, 20.152], [9.582, 10.166, 18.027], [6.421, 0.451, 23.648], [4.664, 3.203, 21.881], [2.914, 5.699, 23.635], [9.917, 9.579, 22.176], [8.16, 5.735, 21.692], [2.913, 4.322, 22.171], [8.162, 3.208, 21.885], [1.156, 5.732, 21.69], [1.263, 2.545, 15.47], [0.802, 6.484, 18.282], [10.427, 1.116, 16.706], [8.274, 7.417, 19.743], [2.987, 6.623, 19.688], [2.914, 8.139, 23.701], [7.795, 0.229, 18.912], [5.006, 6.414, 19.775], [6.189, 4.711, 20.039], [6.415, 5.7, 23.649], [4.876, 5.535, 17.994], [6.414, 8.141, 23.706], [1.315, 7.998, 19.613], [6.42, 9.575, 22.179], [8.172, 0.484, 21.694], [3.018, 10.15, 18.175], [1.135, 2.655, 19.64], [6.413, 4.326, 22.175], [7.879, 4.753, 16.347], [9.912, 2.893, 23.703], [2.914, 0.45, 23.643], [8.166, 6.989, 23.277], [2.913, 2.891, 23.701], [7.95, 2.628, 17.921], [8.794, 8.222, 18.002], [1.166, 8.459, 21.879], [9.911, 5.701, 23.645], [2.917, 9.575, 22.176], [6.431, 2.076, 20.308], [0.039, 4.997, 15.635], [0.31, 5.122, 12.492], [3.332, 4.028, 13.548], [0.977, 9.426, 18.24], [9.068, 1.003, 13.503], [6.773, 8.95, 14.52], [0.088, 8.182, 13.736], [8.511, 8.692, 10.849], [8.676, 6.001, 12.407], [9.378, 6.375, 16.847], [9.394, 3.121, 15.988], [0.299, 9.292, 11.968], [8.896, 7.336, 12.522], [9.639, 5.167, 11.822], [3.022, 3.895, 19.99], [2.779, 5.875, 16.121], [9.131, 8.056, 15.376], [1.218, 1.426, 16.304], [4.345, 8.058, 15.126]]}, "structure_after_r2SCAN": {"cell_angstrom": [10.5, 10.5, 29.0], "elements": "O O Si O O O O Si Si O O Si O O O Si O O Si Si Si O O Si O O O Si O O Si Si O O O O O Si Si O O O Si Si O O Si O O Si O O O O O O O O O Si O Si Si O O O O Si Si O O Si O Hf O Hf O Hf Hf O O Hf Hf O O O O Hf O O O O O O O Hf O Hf O Hf O Hf O O Hf O O Hf O O O Hf O Hf O O O O O Hf O O O Hf O O O O Hf Hf O Hf Hf Hf O O O Hf O O O O O Hf O O B O O B O Lu Lu B Lu Lu O O O O O O B O", "tags": "01110100010100111001001000001100110001001010111011101010000110101111011111221112112122221122211211111212211122222222111112111212122112122221122211111111111111111111", "positions_angstrom": [[2.293, 9.936, 7.269], [7.796, 0.505, 10.088], [5.067, 8.925, 14.499], [2.91, 5.5, 10.767], [10.026, 10.475, 7.475], [3.136, 7.76, 17.129], [7.614, 9.796, 6.166], [3.198, 8.731, 6.675], [0.568, 2.601, 8.742], [4.467, 1.614, 12.691], [9.346, 1.275, 5.378], [4.242, 0.193, 11.978], [1.461, 1.271, 8.75], [9.196, 4.045, 5.509], [5.492, 4.026, 12.126], [7.099, 6.649, 9.574], [5.111, 9.965, 15.758], [6.15, 9.936, 8.321], [1.002, 10.329, 8.169], [6.966, 4.306, 11.624], [3.392, 6.002, 7.551], [3.493, 7.612, 7.828], [7.582, 5.261, 12.805], [0.441, 7.893, 5.875], [5.853, 1.203, 6.36], [0.282, 7.858, 7.516], [1.754, 5.787, 7.618], [6.083, 5.442, 6.817], [8.58, 7.321, 9.338], [5.263, 0.161, 10.704], [0.398, 6.431, 8.327], [9.341, 2.633, 6.298], [7.148, 5.176, 10.295], [3.572, 3.055, 10.743], [2.081, 8.043, 5.603], [0.166, 2.857, 7.2], [4.703, 9.292, 6.193], [2.978, 4.206, 9.795], [6.062, 10.117, 6.705], [10.09, 9.16, 5.294], [8.762, 9.864, 13.562], [6.029, 2.026, 8.82], [2.903, 7.126, 15.646], [9.2, 10.286, 6.069], [0.949, 9.48, 9.549], [1.47, 3.781, 9.36], [1.635, 9.438, 11.022], [9.614, 5.577, 7.731], [9.34, 0.999, 12.003], [4.165, 3.151, 12.284], [9.762, 2.354, 9.71], [6.267, 6.156, 8.26], [10.026, 0.689, 18.996], [4.55, 5.86, 6.35], [2.726, 0.066, 11.397], [10.116, 6.56, 5.363], [7.469, 5.895, 6.044], [5.995, 3.833, 6.821], [8.076, 2.392, 7.278], [6.235, 0.55, 9.5], [4.539, 9.575, 13.102], [9.087, 5.544, 6.154], [8.684, 1.789, 10.759], [3.85, 4.76, 8.521], [2.481, 8.038, 11.16], [1.024, 6.184, 12.432], [6.538, 7.806, 10.57], [1.81, 6.604, 11.029], [6.465, 2.39, 7.303], [7.642, 2.86, 11.311], [0.66, 6.578, 9.894], [8.015, 9.023, 14.794], [5.205, 2.307, 17.51], [8.199, 1.58, 19.538], [4.488, 0.008, 21.304], [7.98, 1.27, 22.883], [2.666, 8.823, 19.675], [2.252, 4.889, 17.842], [1.649, 3.917, 14.544], [6.226, 2.421, 23.312], [0.787, 3.822, 12.76], [6.253, 0.442, 17.179], [9.726, 3.855, 21.78], [2.189, 0.302, 16.244], [4.488, 5.258, 21.298], [9.733, -0.021, 23.257], [0.977, 0.013, 21.299], [4.482, 6.517, 22.88], [8.015, 5.357, 18.328], [7.874, 9.998, 16.078], [9.736, 7.67, 23.31], [7.984, 7.986, 21.496], [4.485, 7.984, 21.491], [6.173, 7.437, 19.53], [8.565, 1.705, 14.156], [4.481, 1.27, 22.883], [4.764, -0.087, 18.38], [6.538, 4.005, 17.587], [9.75, 8.228, 19.796], [4.394, 1.806, 19.325], [1.1, 3.255, 17.613], [0.978, 1.27, 22.882], [1.599, 7.671, 14.916], [0.977, 2.737, 21.49], [0.98, 6.521, 22.876], [2.515, 0.928, 18.976], [9.662, 3.123, 19.772], [9.444, 9.721, 17.64], [6.237, -0.02, 23.254], [4.48, 2.732, 21.488], [2.73, 5.228, 23.242], [9.733, 9.107, 21.783], [7.976, 5.263, 21.299], [2.729, 3.851, 21.778], [7.978, 2.736, 21.492], [0.972, 5.261, 21.296], [1.101, 2.108, 15.09], [0.598, 6.047, 17.928], [10.294, 0.641, 16.313], [8.078, 7.015, 19.367], [2.778, 6.152, 19.349], [2.73, 7.668, 23.308], [7.644, -0.215, 18.557], [4.801, 5.992, 19.389], [5.99, 4.27, 19.654], [6.231, 5.228, 23.256], [4.704, 5.112, 17.622], [6.23, 7.67, 23.313], [1.148, 7.576, 19.228], [6.236, 9.103, 21.786], [7.988, 0.012, 21.301], [2.891, 9.72, 17.784], [0.95, 2.185, 19.272], [6.229, 3.855, 21.782], [7.733, 4.356, 16.031], [9.728, 2.422, 23.31], [2.73, -0.022, 23.25], [7.982, 6.518, 22.884], [2.729, 2.419, 23.308], [7.782, 2.217, 17.592], [8.573, 7.811, 17.634], [0.983, 7.987, 21.486], [9.727, 5.229, 23.252], [2.734, 9.103, 21.783], [6.258, 1.635, 19.928], [-0.118, 4.623, 15.298], [0.286, 4.934, 12.274], [3.318, 3.782, 13.479], [0.838, 8.968, 17.824], [8.884, 0.761, 13.289], [6.617, 8.48, 14.24], [0.103, 7.989, 13.571], [8.408, 8.7, 10.866], [8.666, 5.896, 12.286], [9.18, 5.996, 16.488], [9.272, 2.74, 15.791], [0.374, 9.3, 11.99], [8.916, 7.219, 12.368], [9.583, 5.027, 11.689], [2.815, 3.448, 19.598], [2.618, 5.447, 15.837], [9.07, 7.821, 15.095], [1.078, 0.971, 15.899], [4.229, 7.56, 14.793]]}, "run_times": ["melt and quench of 2 cells with the learned potential PET-MAD, 64 runs (164 atoms): 3,859 to 5,714 s each on 4 vCPUs (AMD EPYC, Intel Xeon).", "r²SCAN relaxation, 127 runs (164 atoms): 118 to 786 s each on 16 vCPUs (AMD EPYC, Intel Xeon).", "HSE06 single point, 4 runs (164 atoms): 453 to 815 s each on 16 vCPUs (AMD EPYC, Intel Xeon)."]}